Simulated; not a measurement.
{"formula": "CaMo(BO3)2", "space_group": "C2/c", "property": "magnetic ordering temperature, exchange couplings and magnons", "method": {"name": "r²SCAN+U (U = 2.7 eV on Mo) fit to collinear orders' energies, with a classical Monte Carlo", "program": "The DFT code and UppASD 6.0.2", "known_error": "On oxides and fluorides with a U it was mostly too low, and came within a quarter of the measured ordering temperature for 7 of 9 in our first test but only 1 of 11 in a second, where it gave 0.1 to 2 times the measured one, and it was far too high for a ferromagnetic iodide."}, "notes": ["These values belong to the calculated collinear order, which may well not be the real one, and another order would have others.", "The couplings are from the energies of collinear orders, with the relaxed crystal held. 16 runs were made, in cells of up to 40 atoms. The k-meshes have 24 to 50 points.", "The Curie–Weiss temperature is much rougher than an ordering temperature, and can have the wrong sign where couplings compete.", "A coupling's neighbours are the number of such pairs that an atom of its first site has, on average.", "With the same couplings, quantum spins S would have mean-field and Curie–Weiss temperatures (S + 1)/S times as large as these classical ones.", "With a U the couplings and magnons may still be too strong. Classical spins order too low, which can hide that in the temperature.", "The remaining notes are on the crystal's structure and ground state.", "The gap in r²SCAN+U may be too narrow, but a U on Mo or W can also open a gap in a crystal that is really a metal.", "r²SCAN+U can choose the wrong magnetic order, or give one to a crystal that really has none."], "caution": "Some of these results are doubtful; see the notes after them.", "values": {"neel_temperature_K": null, "mean_field_temperature_K": 6.9, "curie_weiss_temperature_K": -6.2, "model_keeps_the_order": null, "magnon_bandwidth_meV": null, "mean_spins_with_what_they_induce_μB": {"Mo": 2.0}, "chief_couplings": [{"pair": "Mo–Mo", "distance_Å": 4.57, "neighbours": 2, "spins": "opposed", "J_meV": 0.08}, {"pair": "Mo–Mo", "distance_Å": 4.59, "neighbours": 2, "spins": "opposed", "J_meV": -0.89}, {"pair": "Mo–Mo", "distance_Å": 5.89, "neighbours": 2, "spins": "opposed", "J_meV": -0.04}, {"pair": "Mo–Mo", "distance_Å": 6.21, "neighbours": 4, "spins": "parallel", "J_meV": 0.02}, {"pair": "Mo–Mo", "distance_Å": 7.8, "neighbours": 4, "spins": "parallel", "J_meV": 0.0}]}, "structure": {"cell": {"a": 8.364, "b": 9.18, "c": 6.008, "beta": 105.94}, "sites": [["Ca", "4e", 0, 0.1088, 0.25], ["Mo", "4e", 0, 0.6891, 0.25], ["B", "8f", 0.2141, 0.4091, 0.2181], ["O", "8f", 0.1083, 0.3055, 0.0924], ["O", "8f", 0.1276, 0.1308, 0.658], ["O", "8f", 0.1796, 0.4458, 0.7137]], "relaxed_in": "r²SCAN+U (U = 2.7 eV on Mo)", "starting_structure": "a calculated one from the Alexandria database"}, "ground_state": {"method": "r²SCAN+U", "program": "dft", "energy_above_hull_meV_per_atom": 67, "magnetic_order": "antiferromagnetic"}, "notes_on_the_results": {"notes": ["They are fitted to E = −Σ J e·e over pairs of unit vectors, so a positive J favours parallel spins. There are 7 couplings, out to 7.8 Å, which take in those of longer bonds. Of the couplings, 2 are too small to tell from none, and taken as none. The fit misses the energies by 0.00 meV per spin, where those energies span 1.9 meV per spin.", "All of one atom's couplings add up to: Mo +1.77 meV. In such a sum each counts as positive where it favours this order. In the model, parallel spins lie 1.7 meV per spin above this order, with the structure held.", "Cooled in UppASD, the model ends in a spiral or canted state, under 0.01 meV per spin below this order. That gain is 0.2% of the cooled state's energy. In that state the Mo–Mo pairs at 4.57 Å that are opposed in this order have a mean cosine of +0.36, and the Mo–Mo pairs at 5.89 Å that are opposed in this order have a mean cosine of +0.36. The gain is under twice what the fit misses its own energies by, so it doesn't show which state is really lower.", "In a classical Monte Carlo (UppASD) the cooled state orders at 0.58 K, against 6.9 K in mean field. Since that state isn't the collinear order that was calculated, only the mean-field figure, which is nearly the same for both, is given as a value. In two directions or three the order has next to no stiffness against a slow twist, since its couplings are weak there, or cancel. The Monte Carlo's figure then rests on what little holds the order together, and on the shape of the sample that was simulated, so it isn't given as a value. Whether and where the real crystal orders would also depend on quantum fluctuations and on the anisotropy, which is left out."]}, "run_times": {"this_property": ["r²SCAN+U single point, 2 runs (20 atoms, 50 k-points, spin-polarised): 23 to 30 s each on 4 vCPUs (AMD EPYC).", "r²SCAN+U single point, 14 runs (40 atoms, 24 k-points, spin-polarised): 12 to 23 s each on 16 vCPUs (AMD EPYC), summing to 3.8 min.", "UppASD, classical Heisenberg Monte Carlo temperature scan with the model's ground state (2 spins and 14 couplings per cell, supercells of some thousands of spins): 82 s on 16 vCPUs (AMD EPYC).", "Together these used 85 vCPU-minutes."]}}